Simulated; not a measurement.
{"formula": "Bi4Si3O12", "space_group": "I-43d", "property": "second-order optical susceptibility", "method": {"name": "r²SCAN perturbation theory to third order, for the electrons at low frequency with the ions held", "program": "The DFT code, with our own scripts for the figures over directions", "known_error": "In our tests on 17 crystals with gaps over 1.5 eV in r²SCAN, a main entry was typically 15% from the one measured with infrared light and at worst 3 times it, in NaNO₂, and small entries were far rougher."}, "notes": ["The response has local fields but no excitons, and keeps r²SCAN's own gap, which is about 4.7 eV on its k-mesh, though a mesh can miss the band edges.", "d is half of χ⁽²⁾, in Voigt's notation with x, y and z along a, b and c. Symmetry, and Kleinman's at low frequency, gives the entries that aren't listed, and all change sign in the inverted crystal.", "A powder's d is Kurtz and Perry's root mean square over orientations, which ignores phase matching. The largest d is a size, without its sign.", "A direction in square brackets is a lattice vector's.", "The tests that give the known error had no compound of Bi.", "The values leave out spin–orbit coupling.", "The remaining notes are on the crystal's structure and ground state.", "With spin–orbit coupling a gap in r²SCAN is usually too narrow, so it needn't be nearer the real one than the gap without."], "caution": "The crystal's structure or ground state is in some doubt; see the notes after the results.", "values": {"powder_d_pm_per_V": 1.1, "largest_d_with_pump_and_harmonic_polarised_alike_pm_per_V": 1.51, "light_polarised_for_that_d": "along [111]", "d_pm_per_V": {"d14": 1.31}, "refractive_index": 1.985, "miller_ratio_pm_per_V": 0.044}, "measured": ["Measured: refractive index 2.05 (at 589 nm)."], "structure": {"cell": {"a": 10.311}, "sites": [["Bi", "16c", 0.0839, 0.0839, 0.0839], ["Si", "12a", 0.375, 0, 0.25], ["O", "48e", 0.038, 0.1179, 0.6903]], "relaxed_in": "r²SCAN", "starting_structure": "a measured one from the Crystallography Open Database"}, "ground_state": {"method": "r²SCAN", "program": "dft", "energy_above_hull_meV_per_atom": 0, "magnetic_order": "none"}, "notes_on_the_results": {"notes": ["Miller's ratio is the powder's d over the cube of the mean linear susceptibility. The run bounds its own numerical error at 0.01 pm/V in an entry of d.", "The remaining notes are on the crystal's structure and ground state.", "The ground state's band edges weren't searched for again with spin–orbit coupling, so its gap with that may be too wide.", "Without spin–orbit coupling, a wide gap in r²SCAN of an oxide of Bi is typically within about 10% of the measured edge of absorption."]}, "run_times": {"this_property": ["r²SCAN DFPT Raman tensors and χ⁽²⁾ with their ground state (38 atoms, 2×2×2 k-mesh, 4×4×4 k-mesh for the field's response in a reduced basis): 85 min on 16 vCPUs (Intel Xeon)."]}}